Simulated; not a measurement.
{"property": "adsorption energy beyond DFT", "adsorbate": "PH3", "adsorbate_name": "phosphine", "adsorbate_formula": "H3P", "surface": "bare cubic TaN(100), distorted", "series": ["Adsorption of the hydrides of Si, P, S and Cl on bare cubic TaN(100), distorted, changing the element", "Adsorption of the hydrides of group 15 on bare cubic TaN(100), distorted, changing the element", "Adsorption of the compounds MH3 on bare cubic TaN(100), distorted, changing the central atom M", "Adsorption of PH3 on the bare (100) faces of cubic nitrides and carbides, changing the compound"], "definition": "The energy of the slab with one adsorbate, less those of the relaxed clean slab and the free adsorbate, so that a negative one means binding. It has no zero-point, thermal or spin–orbit term.", "slab": "The slab was cut from the bulk crystal, with 3 atomic layers. The lowest is held at the bulk's places. The best arrangements from annealing with the learned potential PET-MAD-S were at most 0.01 eV lower in DFT. Its cell has 48 Ta and 48 N, and one adsorbate on one side, which is 0.65 per nm².", "structures": "A value beyond DFT is from single points on r²SCAN+rVV10's lattice and structures, and not at its own minimum. The structure with the adsorbate is the lowest found in which it stays whole, from poses that learned potentials proposed. Its P is bonded to 1 Ta of the surface.", "methods": {"RPA": "Exact exchange and the RPA's correlation on PBEsol's orbitals, with PAW, cutoffs of 570 eV for the orbitals and 200 eV for the response, and the DFT code's own corrections for that cutoff and for the mesh. It takes the whole slab, without spin, in a cell 20 Å high, with a shifted 2×2 mesh, and the free adsorbate in a box. The slab has Fermi–Dirac smearing of 0.1 eV.", "the functionals": "Plane-wave PAW DFT, with a dipole correction and Gaussian smearing of 0.2 eV, extrapolated to none. r²SCAN+rVV10 relaxed the slabs at a cutoff of 570 eV with a Γ-centred 3×3 mesh. rev-vdW-DF2, vdW-DF2 and RPBE each relaxed the lowest structure and its references again, with no search of its own (so a looser form may be lower in it) and with the slab scaled to its own lattice, at 510 eV (570 for vdW-DF2). The free adsorbate is in a box, at Γ with 0.01 eV of smearing. The DFT code's cutoffs are the middle of a smooth edge, and its single points have its search for lower electronic states. The slab's runs have no spin."}, "known_errors": {"beyond DFT": "This sort of face and adsorbate is unchecked against measurements. In tests of convergence alone, a finer mesh or a higher response cutoff moved the RPA by 0.01 eV (1%) on average.", "the functionals": "Against 5 measured energies of small molecules on RuO₂, IrO₂ and TiN, r²SCAN+rVV10 failed our check. It missed them by 0.47 eV on average (41% of their mean), mostly binding too strongly. The other methods' errors in the energies were 31% in rev-vdW-DF2, 17% in vdW-DF2 and 36% in RPBE. None of those adsorbates had P. Against the RPA on its own structures, on Cu, Ru, Mo and TiN, r²SCAN+rVV10 bound molecules more strongly by 0.42 eV on average (44%, in 38 cases), and atoms and radicals by 0.45 eV (12%, in 17). rev-vdW-DF2 did so by 21% and 13%. In 70 random cases, two searches that were at least as thorough as this one differed by over 0.05 eV in five (by up to 1.2 eV, or about 50%), and in a sixth only one of them found a minimum with the molecule whole. So a lower structure is missed in a few per cent or more. In 25 cases, 1.3 to 2 times the area moved the energy by 0.02 eV on average (1%), and 0.19 at most. On ten metallic faces two more held layers moved CO's and O's energies by 0.06 eV on average (2%), and by 0.13 at most. "}, "notes": ["Real cubic TaN has vacancies. This perfect, thin slab distorts, which lifts one top N in four and lowers the energy by about 0.17 eV for each top Ta. That pattern is this cell's, not a measured one, and an adsorbate can change it.", "The energies here count from a higher, metastable form."], "doubts": ["Some of these results are doubtful; see the notes after them."], "adsorption_energy_eV": {"RPA": -0.85, "r²SCAN+rVV10": -1.0, "rev-vdW-DF2": -0.95, "vdW-DF2": -0.71, "RPBE": -0.38}, "agreement": "All the methods agree on the sign.", "structure": {"about": "In Å, from the slab's nearest atom, with z along the outward normal.", "cell_ang": [[12.409, 0.0, 0.0], [0.0, 12.409, 0.0], [0.0, 0.0, 22.0]], "adsorbate": ["P 0.17 0.21 2.57", "H 1.35 -0.23 3.21", "H 0.12 1.52 3.11", "H -0.78 -0.41 3.40"], "nearest_atoms_of_the_slab": ["Ta 0.00 0.00 0.00", "N 1.59 1.58 0.12", "N -1.57 1.56 0.26", "N -1.46 -1.58 0.42", "N 1.64 -1.58 0.07", "Ta -0.08 3.20 -0.06", "Ta 3.29 0.06 -0.06", "Ta -2.97 -0.12 -0.05", "Ta -0.06 -3.12 -0.07", "N -1.49 4.65 0.67"]}, "notes_on_the_results": {"doubts": ["In the runs for the RPA, the DFT code warned of density in vacuum."]}, "run_times": ["the RPA on PBEsol's orbitals, in the DFT code, 2 runs (96 to 100 atoms): 368 to 545 s each on one H200.", "the RPA on PBEsol's orbitals, in the DFT code (4 atoms): 15 s on one H100."]}